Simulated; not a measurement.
{"formula": "ScPdGa", "space_group": "Pnma", "property": "surface energy and work function", "of": {"face": "(0 0 1)", "termination": "Sc, with PdGa at 1.00 Å beneath it as cut"}, "method": {"name": "r²SCAN on a slab", "program": "dft"}, "notes": ["The cut breaks 21.9 Sc–Ga (2.97 to 3.00 Å), 21.9 Sc–Pd (2.98 to 3.17 Å), 7.3 Pd–Ga (2.53 Å) and 7.3 Sc–Sc (3.18 Å) bonds per nm², for the two new faces together.", "The slab is bare and stoichiometric. A learned potential (PET-OMat) chose its cut and starting positions, from which r²SCAN relaxed it."], "caution": "Some of these results are doubtful; see the notes after them.", "structure": {"cell": {"a": 6.279, "b": 4.373, "c": 7.534}, "sites": [["Sc", "4c", -0.0088, 0.25, 0.2172], ["Pd", "4c", 0.23, 0.25, 0.5877], ["Ga", "4c", 0.299, 0.25, 0.9189]], "relaxed_in": "r²SCAN", "starting_structure": "a calculated one from the Materials Project", "slab": {"atoms": 24, "thickness_A": 15.1, "surface_cell": {"a": 4.37, "b": 6.28, "gamma": 90.0}}}, "values": {"surface_energy_J_per_m2": null, "work_function_eV": null}, "ground_state": {"method": "r²SCAN", "program": "dft", "energy_above_hull_meV_per_atom": 0, "magnetic_order": "none"}, "notes_on_the_results": {"notes": ["More than 3.5 Å below the face, neighbouring atoms move 0.5 Å against each other as the slab relaxes, so it may no longer be a piece of this crystal. So its figures are unreliable, and none is given as a value.", "The remaining notes are on the crystal's structure and ground state.", "Learned potentials relaxed some other structures of this formula and put them higher, and DFT didn't calculate them, so one may still be lower."], "on_the_method": {"known_error": "None applies, since it gives no value."}}, "run_times": {"this_property": ["The learned potential PET-OMat, first guess at the structure, which DFT may not use (12 atoms): 7 s on 4 vCPUs (Intel Xeon).", "The learned potential PET-OMat, screening and relaxations of candidate slabs, 4 runs (at most 112 atoms): from 52 s (1 face) to 5.4 min (13 faces) on 16 vCPUs (AMD EPYC), summing to 8.4 min.", "r²SCAN relaxation in a fixed cell, 2 runs (36 atoms, 36 k-points, cell with vacuum): 4 s (5 steps) and 5 s (7 steps) on one H100 GPU.", "r²SCAN relaxation in a fixed cell (24 atoms, 45 k-points, cell with vacuum, 4 steps): 3.2 min on 4 vCPUs (Intel Xeon 6975P-C).", "r²SCAN single point, 5 runs: from 70 s (12 atoms, 1,092 k-points) to 10 min (36 atoms, 78 k-points, cell with vacuum) on 4 vCPUs, summing to 20 min.", "r²SCAN relaxation in a fixed cell, 3 runs (cell with vacuum): from 27 s (24 atoms, 45 k-points, 5 steps) to 3.6 min (48 atoms, 27 k-points, 5 steps) on 16 vCPUs, summing to 5.1 min.", "r²SCAN single point, 5 runs: from 16 s (12 atoms, 1,053 k-points) to 2.4 min (48 atoms, 52 k-points, cell with vacuum) on 16 vCPUs, summing to 4.6 min.", "Together these used 6.3 vCPU-hours and 9 s of an H100.", "These runs were for 6 cuts of its faces together."]}}